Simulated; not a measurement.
{"formula": "LaPdSn5", "space_group": "P4/mmm", "property": "relaxed structure and formation energy", "method": {"name": "r²SCAN", "program": "dft", "known_error": "On alloys and other crystals with few anions or none in our tests, it missed measured formation enthalpies by 0.05 eV per atom and volumes by 1.5% on average. Its competing phases and elements may have used any of our builds. Put on one zero, their energies agreed within 0.13 meV per atom in nine of ten, but about one magnetic run in fifty ended in another state."}, "notes": ["A learned potential took the relaxation's first steps, and DFT finished it. No distortion of lower symmetry was looked for, except any that an order of spins or orbitals brings, so the crystal may be unstable against one.", "The values with spin–orbit coupling rest on a further run, with no atom moved. All the others leave it out.", "The hull is built from a list of measured and predicted phases of these elements, in the same method. Most of those were relaxed by a learned potential and then loosely by DFT, which in a few left the potential's cell as it was.", "In our tests the cohesive energies of 22 transition metals missed by 0.4 eV per atom on average, and a compound carries its elements' errors in proportion.", "The states at the Fermi level are averaged over about 0.1 eV.", "A label such as Sn1 counts that element's sites, in the structure's order.", "The formation energy is relative to double hcp La, fcc Pd (ferromagnetic in r²SCAN, unlike the real metal; the moments lower that metal by about 10 meV per Pd atom) and grey Sn.", "Our list of phases has no other structure of this formula, so none was compared.", "r²SCAN puts grey tin, the reference for Sn, about 0.1 eV per atom too far below white tin, the metal (against the real difference in Mehl et al., arXiv:2010.07168). So a metal's formation energy can be about 0.1 eV too high for each Sn atom, as our fit to measured intermetallics also finds, with a wide scatter. That changes its energy above the hull only where elemental Sn is a competing phase."], "structure": {"cell": {"a": 4.777, "c": 7.888}, "sites": [["La", "1a", 0, 0, 0], ["Pd", "1b", 0, 0, 0.5], ["Sn", "1c", 0.5, 0.5, 0], ["Sn", "4i", 0, 0.5, 0.3057]], "relaxed_in": "r²SCAN", "before_relaxation": {"source": "a calculated one from the Alexandria database", "space_group": "P4/mmm", "cell": {"a": 4.821, "c": 7.852}, "sites": [["La", "1a", 0, 0, 0], ["Pd", "1b", 0, 0, 0.5], ["Sn", "1c", 0.5, 0.5, 0], ["Sn", "4i", 0, 0.5, 0.3029]]}}, "values": {"formation_energy_eV_per_atom": -0.387, "energy_above_hull_meV_per_atom": 115, "cohesive_energy_eV_per_atom": 3.86, "band_gap_eV": 0.0, "states_at_fermi_level_per_eV_per_atom": 0.53, "unenhanced_sommerfeld_coefficient_mJ_per_K2_per_mol_of_atoms": 1.24, "density_g_per_cm3": 7.74, "volume_Å3_per_atom": 25.71, "magnetic_order": "none", "formation_energy_with_spin_orbit_eV_per_atom": -0.384, "band_gap_with_spin_orbit_eV": 0.0, "states_at_fermi_level_with_spin_orbit_per_eV_per_atom": 0.54, "dimensions_of_bonding": 3, "is_polar": false, "nearest_neighbours_Å": {"Pd–Sn": 2.84, "La–Sn": 3.38}, "neighbours": {"La": "12 Sn (4 at 3.38 and 8 at 3.39 Å) [cuboctahedron]", "Pd": "8 Sn at 2.84 Å [cube]", "Sn1": "4 La at 3.38 Å and 8 Sn at 3.39 Å [cuboctahedron]", "Sn2": "2 Pd at 2.84 Å, 7 Sn (1 at 3.07, 4 at 3.38 and 2 at 3.39 Å) and 2 La at 3.39 Å"}, "shortest_distances_of_other_pairs_Å": {"La–Pd": 3.94}, "lowest_mixture_of_other_formulas": [{"formula": "La2PdSn6", "space_group": "Cmce", "share_of_atoms": 0.643, "formation_energy_eV_per_atom": -0.668, "structure_is_by_analogy": true}, {"formula": "PdSn2", "space_group": "Fm-3m", "share_of_atoms": 0.214, "formation_energy_eV_per_atom": -0.338, "structure_is_by_analogy": true}, {"formula": "Sn", "share_of_atoms": 0.143}], "energy_above_that_mixture_meV_per_atom": 115}, "notes_on_the_results": {"notes": ["The PdSn₂ in the mixture lies 7 meV per atom below a measured form, which is in space group I4_1/acd (COD 1536200).", "No moments survive from a start with parallel spins."]}, "run_times": {"relaxation_and_ground_state": ["The learned potential PET-MAD, first guess at the structure, which DFT may not use (7 atoms): 13 s on 4 vCPUs (AMD EPYC).", "r²SCAN single point, 4 runs (7 atoms): from 7 s (75 k-points, spin-polarised) to 13 s (512 k-points) on 4 vCPUs (AMD EPYC), summing to 39 s.", "r²SCAN relaxation (7 atoms, 192 k-points, 4 steps): 9 s on 4 vCPUs (AMD EPYC).", "r²SCAN single point with band energies (7 atoms, 256 k-points, bands at 144 k-points): 18 s on 4 vCPUs (AMD EPYC).", "r²SCAN single point with density of states (7 atoms, 108 k-points, 864-point k-mesh for the density of states): 16 s on 4 vCPUs (AMD EPYC).", "r²SCAN+SOC single point with density of states (7 atoms, 108 k-points, 864-point k-mesh for the density of states): 15 s on 16 vCPUs (AMD EPYC).", "Together these used 10 vCPU-minutes."]}}